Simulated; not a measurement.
{"formula": "C11H11ClN2O", "space_group": "P2_1", "property": "Bader charges", "method": {"name": "r²SCAN+rVV10, with Bader's analysis of the density", "program": "our DFT code", "known_error": "In our tests on over 100 crystals, our DFT code's and VASP's mean charges of an element differed by 0.01 e in the median, and by about 0.3 e at most, in perchlorates, where our DFT code's match a calculation with all the electrons."}, "notes": ["Sites are numbered by element in the order of the structure's list, and are given only where an element's atoms differ by 0.05 e or more.", "A Bader charge is not an oxidation state: in a salt it's usually smaller, and in an alloy it also counts how the atoms share the space.", "Our own script averages the atoms' charges, and gives any maximum of the density on a bond between two like atoms of a non-metal or metalloid to those atoms.", "The remaining notes are on the crystal's structure and ground state.", "In a crystal of molecules, the gap in r²SCAN+rVV10 was typically 35 to 45% narrower than by G₀W₀ in our tests."], "structure": {"cell": {"a": 6.5, "b": 6.692, "c": 11.423, "beta": 96.3}, "sites": [["C", "2a", 0.0527, 0, 0.0051], ["C", "2a", 0.1136, 0.0103, 0.8926], ["C", "2a", 0.1714, 0.6023, 0.5408], ["C", "2a", 0.1872, 0.0692, 0.0991], ["C", "2a", 0.3065, 0.0877, 0.8726], ["C", "2a", 0.3602, 0.09, 0.7485], ["C", "2a", 0.3796, 0.1482, 0.0826], ["C", "2a", 0.3758, 0.612, 0.3882], ["C", "2a", 0.3999, 0.5992, 0.592], ["C", "2a", 0.4382, 0.1565, 0.9693], ["C", "2a", 0.4333, 0.6143, 0.273], ["H", "2a", 0.0121, 0.9549, 0.8182], ["H", "2a", 0.0968, 0.4395, 0.9798], ["H", "2a", 0.0537, 0.6303, 0.3588], ["H", "2a", 0.0853, 0.7174, 0.5822], ["H", "2a", 0.0969, 0.457, 0.5501], ["H", "2a", 0.3118, 0.6376, 0.202], ["H", "2a", 0.3422, 0.0687, 0.5201], ["H", "2a", 0.4359, 0.4767, 0.6538], ["H", "2a", 0.4455, 0.7406, 0.6351], ["H", "2a", 0.4121, 0.7201, 0.0425], ["H", "2a", 0.4811, 0.204, 0.1568], ["O", "2a", 0.2134, 0.0642, 0.667], ["N", "2a", 0.184, 0.6485, 0.4168], ["N", "2a", 0.5036, 0.5732, 0.486], ["Cl", "2a", 0.11, 0.0573, 0.2396]], "relaxed_in": "r²SCAN+rVV10", "starting_structure": "a measured one from the Crystallography Open Database"}, "values": {"mean_charges_e": {"C": 0.23, "H": 0.14, "O": -1.25, "N": -1.28, "Cl": -0.25}, "charges_of_unlike_sites_e": {"C1": 0.0, "C2": -0.04, "C3": 0.35, "C4": 0.02, "C5": -0.03, "C6": 0.86, "C7": 0.01, "C8": 1.06, "C9": 0.36, "C10": -0.03, "C11": -0.04, "H1": 0.08, "H2": 0.08, "H3": 0.51, "H4": 0.05, "H5": 0.03, "H6": 0.04, "H7": 0.5, "H8": 0.06, "H9": 0.04, "H10": 0.07, "H11": 0.08}, "mean_basin_volumes_Å3": {"C": 9.7, "H": 5.6, "O": 16.6, "N": 13.6, "Cl": 30.2}}, "ground_state": {"method": "r²SCAN+rVV10", "program": "our DFT code", "energy_above_hull_meV_per_atom": 230, "magnetic_order": "none"}, "notes_on_the_results": {"notes": ["The remaining notes are on the crystal's structure and ground state.", "Its volume ends 7% smaller than in the measured structure from which it began. The calculation leaves out thermal and zero-point expansion."]}, "run_times": {"this_property": ["Our DFT code, r²SCAN+rVV10 single point with Bader charges (52 atoms, 90 k-points): 38 s on 16 vCPUs (AMD EPYC)."]}}